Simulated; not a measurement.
{"material": "amorphous Y₂Zr₂O₇ on GaN", "family": "amorphous insulators on GaN and silicon carbide", "design": {"channel": "GaN", "host": "Y", "guest": "Zr", "share": 0.5, "nitrogen": 0}, "what": "one periodic stack of amorphous Y₂Zr₂O₇ and GaN(0001), with two interfaces", "formula": "Ga120Y18Zr18H18N120O72", "method": "Quenched from the melt with the learned potential PET-MAD, and partly relaxed in r²SCAN with the channel's inner planes held. The barriers use this stack's line-up, HSE06 edges for the channel, and dielectric-dependent PBE0 edges for the vibrating glass. The channel is two mirrored halves, whose backs are capped with hydrogen and face each other across a gap.", "check_against_measurements": {"summary": "Barriers for holes were compared with 18 photoemission values from three groups, mostly of simple oxides on GaN. A change of insulator within one group's values was 0.63 eV off, against 1.03 eV for predicting no change, but among the metal oxides alone it was hardly better than predicting no change. Barriers for electrons failed the same check (1.6 eV off, no better than no change), and oxynitrides, the interface's own dipole and the other properties are unchecked.", "properties": {"barrier for holes": {"bar": "missed, with an error in a change of 0.63 eV, where 0.5 was allowed and predicting no change gives 1.03", "least_change_taken_as_resolved": "0.65 eV"}}, "failed": {"barrier for electrons": "an error in a change of 1.63 eV, against a bar of 0.50 and 1.60 for predicting no change"}}, "known_limit": "Against 12 measured cases on GaN and SiC, ten of this method's conduction edges were within about 0.8 eV, as often high as low. MgO's was about 3 eV too low, and that of an oxide of Al and Ti 1.5 eV too high. So a change in the barrier for electrons between insulators was no better than predicting none.", "caveats": ["By our own rule, a cell is partly crystallised if its cations' strongest Bragg peak is over half a perfect crystal's. Glassy ones have 0.15 to 0.4 of it, and some lie between.", "The hybrid's gaps of these glasses can miss those of real films by about 2 eV either way. Silica's is 9.9 eV against a measured 8.9 (Afanas'ev and Stesmans, 2000), and MgO's barriers on GaN are 2.3 eV for holes and 0.1 for electrons, against a measured 1.2 and 2.8 (Supardan and colleagues, 2019)."], "against_photoemission": "This very pair wasn't compared. In the check's ZrO₂ on GaN, the insulator's conduction edge over the channel's valence edge is 0.32 eV below one group's measured value, and the barrier for holes is 0.75 eV above one group's measured value. This design may miss by another amount.", "quench_ps": 13.8, "partly_crystallised": false, "strongest_bragg_peak_of_the_cations": 0.486, "barriers_ev": {"electrons": 1.691, "holes": 0.88}, "r2scan_gap_at_one_k_point_ev": 2.012, "largest_force_left_ev_angstrom": 0.079, "structure_from_learned_potential": {"lattice_angstrom": [[9.567, 5.524, 0.0], [-9.567, 5.524, 0.0], [0.0, 0.0, 45.071]], "sites_fractional": [["Ga", 0.0, 0.5025, 0.6237], ["Ga", 0.1688, 0.8357, 0.6249], ["Ga", 0.9973, 0.9979, 0.6147], ["Ga", 0.1653, 0.3354, 0.6229], ["Ga", 0.3308, 0.6698, 0.6208], ["Ga", 0.3301, 0.1648, 0.6238], ["Ga", 0.4972, 0.4988, 0.6151], ["Ga", 0.6593, 0.8307, 0.6224], ["Ga", 0.4978, 0.9991, 0.6234], ["Ga", 0.6643, 0.3358, 0.6234], ["Ga", 0.8322, 0.6673, 0.6233], ["Ga", 0.831, 0.169, 0.6238], ["N", 0.1643, 0.6698, 0.6079], ["N", 0.3326, 0.0015, 0.6086], ["N", 0.1645, 0.1672, 0.6083], ["N", 0.3313, 0.5011, 0.6073], ["N", 0.4986, 0.8354, 0.6072], ["N", 0.4931, 0.33, 0.6076], ["N", 0.6654, 0.6665, 0.608], ["N", 0.8291, 0.9985, 0.6088], ["N", 0.664, 0.1676, 0.6093], ["N", 0.8325, 0.5017, 0.6087], ["N", 0.001, 0.833, 0.6079], ["N", 0.9981, 0.3338, 0.6088], ["Ga", 0.1657, 0.6672, 0.5651], ["Ga", 0.3331, 0.9995, 0.5655], ["Ga", 0.1687, 0.1686, 0.5643], ["Ga", 0.3318, 0.5004, 0.5638], ["Ga", 0.4995, 0.834, 0.5646], ["Ga", 0.4994, 0.3311, 0.5642], ["Ga", 0.6684, 0.6681, 0.5642], ["Ga", 0.8312, 0.0003, 0.5644], ["Ga", 0.6657, 0.1664, 0.5656], ["Ga", 0.8336, 0.4998, 0.5655], ["Ga", 0.0011, 0.8315, 0.5643], ["Ga", 0.9993, 0.3337, 0.5655], ["N", 0.0, 0.5, 0.5507], ["N", 0.1667, 0.8333, 0.5507], ["N", 0.0, 0.0, 0.5507], ["N", 0.1667, 0.3333, 0.5507], ["N", 0.3333, 0.6667, 0.5507], ["N", 0.3333, 0.1667, 0.5507], ["N", 0.5, 0.5, 0.5507], ["N", 0.6667, 0.8333, 0.5507], ["N", 0.5, 0.0, 0.5507], ["N", 0.6667, 0.3333, 0.5507], ["N", 0.8333, 0.6667, 0.5507], ["N", 0.8333, 0.1667, 0.5507], ["Ga", 0.0, 0.5, 0.5073], ["Ga", 0.1667, 0.8333, 0.5073], ["Ga", 0.0, 0.0, 0.5073], ["Ga", 0.1667, 0.3333, 0.5073], ["Ga", 0.3333, 0.6667, 0.5073], ["Ga", 0.3333, 0.1667, 0.5073], ["Ga", 0.5, 0.5, 0.5073], ["Ga", 0.6667, 0.8333, 0.5073], ["Ga", 0.5, 0.0, 0.5073], ["Ga", 0.6667, 0.3333, 0.5073], ["Ga", 0.8333, 0.6667, 0.5073], ["Ga", 0.8333, 0.1667, 0.5073], ["N", 0.1667, 0.6667, 0.4931], ["N", 0.3333, 1.0, 0.4931], ["N", 0.1667, 0.1667, 0.4931], ["N", 0.3333, 0.5, 0.4931], ["N", 0.5, 0.8333, 0.4931], ["N", 0.5, 0.3333, 0.4931], ["N", 0.6667, 0.6667, 0.4931], ["N", 0.8333, 1.0, 0.4931], ["N", 0.6667, 0.1667, 0.4931], ["N", 0.8333, 0.5, 0.4931], ["N", 0.0, 0.8333, 0.4931], ["N", 1.0, 0.3333, 0.4931], ["Ga", 0.1667, 0.6667, 0.4496], ["Ga", 0.3333, 1.0, 0.4496], ["Ga", 0.1667, 0.1667, 0.4496], ["Ga", 0.3333, 0.5, 0.4496], ["Ga", 0.5, 0.8333, 0.4496], ["Ga", 0.5, 0.3333, 0.4496], ["Ga", 0.6667, 0.6667, 0.4496], ["Ga", 0.8333, 1.0, 0.4496], ["Ga", 0.6667, 0.1667, 0.4496], ["Ga", 0.8333, 0.5, 0.4496], ["Ga", 0.0, 0.8333, 0.4496], ["Ga", 1.0, 0.3333, 0.4496], ["N", 0.0, 0.5, 0.4354], ["N", 0.1667, 0.8333, 0.4354], ["N", 0.0, 0.0, 0.4354], ["N", 0.1667, 0.3333, 0.4354], ["N", 0.3333, 0.6667, 0.4354], ["N", 0.3333, 0.1667, 0.4354], ["N", 0.5, 0.5, 0.4354], ["N", 0.6667, 0.8333, 0.4354], ["N", 0.5, 0.0, 0.4354], ["N", 0.6667, 0.3333, 0.4354], ["N", 0.8333, 0.6667, 0.4354], ["N", 0.8333, 0.1667, 0.4354], ["Ga", 0.0, 0.5, 0.392], ["Ga", 0.1667, 0.8333, 0.392], ["Ga", 0.0, 0.0, 0.392], ["Ga", 0.1667, 0.3333, 0.392], ["Ga", 0.3333, 0.6667, 0.392], ["Ga", 0.3333, 0.1667, 0.392], ["Ga", 0.5, 0.5, 0.392], ["Ga", 0.6667, 0.8333, 0.392], ["Ga", 0.5, 0.0, 0.392], ["Ga", 0.6667, 0.3333, 0.392], ["Ga", 0.8333, 0.6667, 0.392], ["Ga", 0.8333, 0.1667, 0.392], ["N", 0.1667, 0.6667, 0.3778], ["N", 0.3333, 1.0, 0.3778], ["N", 0.1667, 0.1667, 0.3778], ["N", 0.3333, 0.5, 0.3778], ["N", 0.5, 0.8333, 0.3778], ["N", 0.5, 0.3333, 0.3778], ["N", 0.6667, 0.6667, 0.3778], ["N", 0.8333, 1.0, 0.3778], ["N", 0.6667, 0.1667, 0.3778], ["N", 0.8333, 0.5, 0.3778], ["N", 0.0, 0.8333, 0.3778], ["N", 1.0, 0.3333, 0.3778], ["H", 0.3333, 1.0, 0.3552], ["H", 0.1667, 0.1667, 0.3552], ["H", 0.3333, 0.5, 0.3552], ["H", 0.5, 0.8333, 0.3552], ["H", 0.6667, 0.6667, 0.3552], ["H", 0.6667, 0.1667, 0.3552], ["H", 0.8333, 0.5, 0.3552], ["H", 0.0, 0.8333, 0.3552], ["H", 1.0, 0.3333, 0.3552], ["Ga", 0.0073, 0.5006, 0.9994], ["Ga", 0.1761, 0.8298, 0.0], ["Ga", 0.0047, 0.0022, 0.0002], ["Ga", 0.1728, 0.331, 0.0003], ["Ga", 0.3372, 0.6626, 0.9996], ["Ga", 0.3338, 0.1604, 0.0007], ["Ga", 0.5057, 0.5042, 0.9983], ["Ga", 0.6759, 0.8452, 0.9994], ["Ga", 0.5028, 0.0004, 0.9988], ["Ga", 0.6751, 0.3442, 0.9996], ["Ga", 0.8379, 0.6724, 0.9985], ["Ga", 0.8344, 0.1733, 0.0008], ["N", 0.1717, 0.6632, 0.0144], ["N", 0.3378, 0.9971, 0.0149], ["N", 0.1704, 0.1661, 0.015], ["N", 0.3387, 0.4993, 0.0141], ["N", 0.5028, 0.8335, 0.0132], ["N", 0.5029, 0.3351, 0.0128], ["N", 0.6717, 0.6725, 0.013], ["N", 0.8404, 0.008, 0.0148], ["N", 0.6653, 0.1708, 0.0138], ["N", 0.8431, 0.5076, 0.0136], ["N", 0.0073, 0.8342, 0.013], ["N", 0.0067, 0.336, 0.0139], ["Ga", 0.1673, 0.666, 0.0576], ["Ga", 0.3341, 0.9996, 0.0577], ["Ga", 0.1669, 0.1666, 0.0578], ["Ga", 0.3344, 0.5, 0.0574], ["Ga", 0.5003, 0.8334, 0.057], ["Ga", 0.5004, 0.3339, 0.0568], ["Ga", 0.6673, 0.6674, 0.0568], ["Ga", 0.8344, 0.0008, 0.0577], ["Ga", 0.6658, 0.1669, 0.0573], ["Ga", 0.835, 0.5013, 0.0573], ["Ga", 0.0011, 0.8332, 0.057], ["Ga", 0.0011, 0.3339, 0.0575], ["N", 0.0, 0.5, 0.0718], ["N", 0.1667, 0.8333, 0.0718], ["N", 0.0, 0.0, 0.0718], ["N", 0.1667, 0.3333, 0.0718], ["N", 0.3333, 0.6667, 0.0718], ["N", 0.3333, 0.1667, 0.0718], ["N", 0.5, 0.5, 0.0718], ["N", 0.6667, 0.8333, 0.0718], ["N", 0.5, 0.0, 0.0718], ["N", 0.6667, 0.3333, 0.0718], ["N", 0.8333, 0.6667, 0.0718], ["N", 0.8333, 0.1667, 0.0718], ["Ga", 0.0, 0.5, 0.1152], ["Ga", 0.1667, 0.8333, 0.1152], ["Ga", 0.0, 0.0, 0.1152], ["Ga", 0.1667, 0.3333, 0.1152], ["Ga", 0.3333, 0.6667, 0.1152], ["Ga", 0.3333, 0.1667, 0.1152], ["Ga", 0.5, 0.5, 0.1152], ["Ga", 0.6667, 0.8333, 0.1152], ["Ga", 0.5, 0.0, 0.1152], ["Ga", 0.6667, 0.3333, 0.1152], ["Ga", 0.8333, 0.6667, 0.1152], ["Ga", 0.8333, 0.1667, 0.1152], ["N", 0.1667, 0.6667, 0.1295], ["N", 0.3333, 1.0, 0.1295], ["N", 0.1667, 0.1667, 0.1295], ["N", 0.3333, 0.5, 0.1295], ["N", 0.5, 0.8333, 0.1295], ["N", 0.5, 0.3333, 0.1295], ["N", 0.6667, 0.6667, 0.1295], ["N", 0.8333, 1.0, 0.1295], ["N", 0.6667, 0.1667, 0.1295], ["N", 0.8333, 0.5, 0.1295], ["N", 0.0, 0.8333, 0.1295], ["N", 1.0, 0.3333, 0.1295], ["Ga", 0.1667, 0.6667, 0.1729], ["Ga", 0.3333, 1.0, 0.1729], ["Ga", 0.1667, 0.1667, 0.1729], ["Ga", 0.3333, 0.5, 0.1729], ["Ga", 0.5, 0.8333, 0.1729], ["Ga", 0.5, 0.3333, 0.1729], ["Ga", 0.6667, 0.6667, 0.1729], ["Ga", 0.8333, 1.0, 0.1729], ["Ga", 0.6667, 0.1667, 0.1729], ["Ga", 0.8333, 0.5, 0.1729], ["Ga", 0.0, 0.8333, 0.1729], ["Ga", 1.0, 0.3333, 0.1729], ["N", 0.0, 0.5, 0.1871], ["N", 0.1667, 0.8333, 0.1871], ["N", 0.0, 0.0, 0.1871], ["N", 0.1667, 0.3333, 0.1871], ["N", 0.3333, 0.6667, 0.1871], ["N", 0.3333, 0.1667, 0.1871], ["N", 0.5, 0.5, 0.1871], ["N", 0.6667, 0.8333, 0.1871], ["N", 0.5, 0.0, 0.1871], ["N", 0.6667, 0.3333, 0.1871], ["N", 0.8333, 0.6667, 0.1871], ["N", 0.8333, 0.1667, 0.1871], ["Ga", 0.0, 0.5, 0.2305], ["Ga", 0.1667, 0.8333, 0.2305], ["Ga", 0.0, 0.0, 0.2305], ["Ga", 0.1667, 0.3333, 0.2305], ["Ga", 0.3333, 0.6667, 0.2305], ["Ga", 0.3333, 0.1667, 0.2305], ["Ga", 0.5, 0.5, 0.2305], ["Ga", 0.6667, 0.8333, 0.2305], ["Ga", 0.5, 0.0, 0.2305], ["Ga", 0.6667, 0.3333, 0.2305], ["Ga", 0.8333, 0.6667, 0.2305], ["Ga", 0.8333, 0.1667, 0.2305], ["N", 0.1667, 0.6667, 0.2447], ["N", 0.3333, 1.0, 0.2447], ["N", 0.1667, 0.1667, 0.2447], ["N", 0.3333, 0.5, 0.2447], ["N", 0.5, 0.8333, 0.2447], ["N", 0.5, 0.3333, 0.2447], ["N", 0.6667, 0.6667, 0.2447], ["N", 0.8333, 1.0, 0.2447], ["N", 0.6667, 0.1667, 0.2447], ["N", 0.8333, 0.5, 0.2447], ["N", 0.0, 0.8333, 0.2447], ["N", 1.0, 0.3333, 0.2447], ["H", 0.3333, 1.0, 0.2673], ["H", 0.1667, 0.1667, 0.2673], ["H", 0.3333, 0.5, 0.2673], ["H", 0.5, 0.8333, 0.2673], ["H", 0.6667, 0.6667, 0.2673], ["H", 0.6667, 0.1667, 0.2673], ["H", 0.8333, 0.5, 0.2673], ["H", 0.0, 0.8333, 0.2673], ["H", 1.0, 0.3333, 0.2673], ["Y", 0.1565, 0.2364, 0.8734], ["O", 0.8466, 0.7075, 0.6625], ["O", 0.0685, 0.9943, 0.8444], ["O", 0.1708, 0.8497, 0.6657], ["O", 0.7367, 0.1068, 0.9021], ["Y", 0.9893, 0.6683, 0.6922], ["O", 0.4395, 0.7732, 0.7751], ["O", 0.71, 0.3878, 0.9589], ["O", 0.2956, 0.909, 0.9024], ["Zr", 0.337, 0.0066, 0.6917], ["O", 0.0196, 0.2935, 0.9054], ["O", 0.6658, 0.981, 0.7909], ["O", 0.8123, 0.4916, 0.7151], ["O", 0.5245, 0.8029, 0.9056], ["Zr", 0.1236, 0.8974, 0.8142], ["O", 0.6468, 0.6453, 0.8857], ["O", 0.9976, 0.482, 0.853], ["O", 0.2032, 0.0242, 0.7217], ["O", 0.1453, 0.7095, 0.7964], ["O", 0.6621, 0.9187, 0.7167], ["O", 0.9102, 0.7719, 0.727], ["O", 0.632, 0.8131, 0.6623], ["O", 0.6367, 0.3582, 0.6613], ["Y", 0.1729, 0.5017, 0.692], ["O", 0.9842, 0.7196, 0.9033], ["O", 0.7039, 0.8812, 0.9592], ["O", 0.2377, 0.6328, 0.9014], ["O", 0.5037, 0.5779, 0.8281], ["Zr", 0.5873, 0.7625, 0.8059], ["Y", 0.1728, 0.1899, 0.6951], ["Zr", 0.8784, 0.2863, 0.8733], ["Zr", 0.3677, 0.8194, 0.9328], ["O", 0.205, 0.0376, 0.7793], ["Y", 0.3804, 0.3111, 0.9336], ["O", 0.761, 0.8745, 0.8356], ["Zr", 0.6745, 0.9364, 0.8746], ["O", 0.0222, 0.5078, 0.956], ["O", 0.3085, 0.146, 0.6643], ["Y", 0.1407, 0.9463, 0.935], ["O", 0.9532, 0.8127, 0.7844], ["Y", 0.882, 0.0936, 0.811], ["O", 0.3175, 0.3051, 0.729], ["Y", 0.5128, 0.0222, 0.8206], ["O", 0.2058, 0.1204, 0.9036], ["O", 0.5943, 0.5658, 0.7078], ["Y", 0.6476, 0.1981, 0.9334], ["O", 0.4066, 0.8992, 0.7216], ["Y", 0.4435, 0.5145, 0.7477], ["O", 0.1421, 0.6558, 0.7204], ["Y", 0.4406, 0.6074, 0.8736], ["Zr", 0.9449, 0.5322, 0.8136], ["O", 0.3241, 0.6442, 0.9577], ["O", 0.293, 0.9252, 0.8401], ["O", 0.0248, 0.2965, 0.7153], ["O", 0.5015, 0.8197, 0.8447], ["Y", 0.1478, 0.7253, 0.8729], ["Zr", 0.5793, 0.9945, 0.7518], ["Zr", 0.1717, 0.4651, 0.9313], ["Zr", 0.5162, 0.388, 0.8233], ["O", 0.3138, 0.1304, 0.9607], ["O", 0.4815, 0.0783, 0.774], ["Y", 0.8663, 0.7867, 0.8662], ["Zr", 0.4734, 0.8025, 0.69], ["O", 0.3034, 0.429, 0.9033], ["O", 0.5793, 0.393, 0.7505], ["O", 0.5227, 0.2133, 0.8354], ["O", 0.5133, 0.5137, 0.9569], ["O", 0.822, 0.1951, 0.961], ["O", 0.1896, 0.3334, 0.9591], ["Zr", 0.8435, 0.1183, 0.7045], ["O", 0.9902, 0.2228, 0.8485], ["O", 0.7468, 0.4971, 0.81], ["O", 0.0194, 0.5211, 0.6636], ["O", 0.8213, 0.1549, 0.6637], ["O", 0.4852, 0.179, 0.7147], ["O", 0.3975, 0.3312, 0.7888], ["O", 0.0066, 0.0018, 0.9593], ["Zr", 0.2344, 0.6772, 0.7598], ["O", 0.9592, 0.0855, 0.7654], ["Zr", 0.0249, 0.9564, 0.7518], ["O", 0.3793, 0.633, 0.7172], ["Y", 0.7849, 0.5914, 0.7604], ["O", 0.3634, 0.3137, 0.8548], ["O", 0.6359, 0.6741, 0.7723], ["Zr", 0.6183, 0.393, 0.7038], ["O", 0.8327, 0.923, 0.8974], ["O", 0.1877, 0.3429, 0.6626], ["O", 0.717, 0.1082, 0.8468], ["O", 0.4706, 0.9687, 0.6641], ["Y", 0.3674, 0.1158, 0.8734], ["Y", 0.7581, 0.7787, 0.6964], ["O", 0.9412, 0.5141, 0.7666], ["Zr", 0.9603, 0.3485, 0.7579], ["O", 0.5011, 0.9914, 0.9567], ["Y", 0.8848, 0.0757, 0.9358], ["O", 0.9126, 0.3096, 0.7996], ["O", 0.5023, 0.2369, 0.9082], ["O", 0.9885, 0.7141, 0.8394], ["O", 0.2035, 0.8173, 0.9593], ["O", 0.7628, 0.1797, 0.74], ["O", 0.3302, 0.6651, 0.661], ["Y", 0.6624, 0.705, 0.9338], ["O", 0.1803, 0.4788, 0.7619], ["Zr", 0.8829, 0.542, 0.9344], ["Zr", 0.3888, 0.1946, 0.7553], ["O", 0.8179, 0.3933, 0.9035], ["O", 0.8347, 0.6773, 0.9562], ["O", 0.9507, 0.0149, 0.7015]]}, "structure_after_r2scan": {"lattice_angstrom": [[9.567, 5.524, 0.0], [-9.567, 5.524, 0.0], [0.0, 0.0, 45.071]], "sites_fractional": [["Ga", 0.9977, 0.5005, 0.624], ["Ga", 0.1669, 0.8331, 0.6253], ["Ga", 0.9959, 0.9965, 0.6153], ["Ga", 0.1637, 0.3334, 0.6231], ["Ga", 0.3292, 0.6675, 0.6213], ["Ga", 0.3285, 0.1627, 0.6242], ["Ga", 0.4965, 0.4972, 0.6158], ["Ga", 0.6574, 0.8285, 0.623], ["Ga", 0.4961, 0.9969, 0.6241], ["Ga", 0.6624, 0.3344, 0.6239], ["Ga", 0.8306, 0.6662, 0.6238], ["Ga", 0.8294, 0.1674, 0.6241], ["N", 0.163, 0.6678, 0.6081], ["N", 0.3311, 0.9993, 0.609], ["N", 0.1635, 0.1657, 0.6084], ["N", 0.3303, 0.4994, 0.6076], ["N", 0.4969, 0.8336, 0.6075], ["N", 0.4915, 0.3282, 0.6077], ["N", 0.6642, 0.6654, 0.6081], ["N", 0.8274, 0.9967, 0.609], ["N", 0.6622, 0.1661, 0.6096], ["N", 0.8305, 0.5003, 0.6089], ["N", 0.9998, 0.8315, 0.6082], ["N", 0.9967, 0.3323, 0.6089], ["Ga", 0.1655, 0.667, 0.5654], ["Ga", 0.3331, 0.9993, 0.5659], ["Ga", 0.1684, 0.1683, 0.5646], ["Ga", 0.3318, 0.5003, 0.5642], ["Ga", 0.4993, 0.834, 0.5649], ["Ga", 0.4992, 0.331, 0.5644], ["Ga", 0.6681, 0.6679, 0.5645], ["Ga", 0.831, 0.0001, 0.5647], ["Ga", 0.6654, 0.1663, 0.566], ["Ga", 0.8334, 0.4998, 0.5658], ["Ga", 0.0009, 0.8313, 0.5646], ["Ga", 0.9992, 0.3337, 0.5657], ["N", 0.0, 0.5, 0.5507], ["N", 0.1667, 0.8333, 0.5507], ["N", 0.0, 0.0, 0.5507], ["N", 0.1667, 0.3333, 0.5507], ["N", 0.3333, 0.6667, 0.5507], ["N", 0.3333, 0.1667, 0.5507], ["N", 0.5, 0.5, 0.5507], ["N", 0.6667, 0.8333, 0.5507], ["N", 0.5, 0.0, 0.5507], ["N", 0.6667, 0.3333, 0.5507], ["N", 0.8333, 0.6667, 0.5507], ["N", 0.8333, 0.1667, 0.5507], ["Ga", 0.0, 0.5, 0.5073], ["Ga", 0.1667, 0.8333, 0.5073], ["Ga", 0.0, 0.0, 0.5073], ["Ga", 0.1667, 0.3333, 0.5073], ["Ga", 0.3333, 0.6667, 0.5073], ["Ga", 0.3333, 0.1667, 0.5073], ["Ga", 0.5, 0.5, 0.5073], ["Ga", 0.6667, 0.8333, 0.5073], ["Ga", 0.5, 0.0, 0.5073], ["Ga", 0.6667, 0.3333, 0.5073], ["Ga", 0.8333, 0.6667, 0.5073], ["Ga", 0.8333, 0.1667, 0.5073], ["N", 0.1667, 0.6667, 0.4931], ["N", 0.3333, 1.0, 0.4931], ["N", 0.1667, 0.1667, 0.4931], ["N", 0.3333, 0.5, 0.4931], ["N", 0.5, 0.8333, 0.4931], ["N", 0.5, 0.3333, 0.4931], ["N", 0.6667, 0.6667, 0.4931], ["N", 0.8333, 1.0, 0.4931], ["N", 0.6667, 0.1667, 0.4931], ["N", 0.8333, 0.5, 0.4931], ["N", 0.0, 0.8333, 0.4931], ["N", 1.0, 0.3333, 0.4931], ["Ga", 0.1667, 0.6667, 0.4496], ["Ga", 0.3333, 1.0, 0.4496], ["Ga", 0.1667, 0.1667, 0.4496], ["Ga", 0.3333, 0.5, 0.4496], ["Ga", 0.5, 0.8333, 0.4496], ["Ga", 0.5, 0.3333, 0.4496], ["Ga", 0.6667, 0.6667, 0.4496], ["Ga", 0.8333, 1.0, 0.4496], ["Ga", 0.6667, 0.1667, 0.4496], ["Ga", 0.8333, 0.5, 0.4496], ["Ga", 0.0, 0.8333, 0.4496], ["Ga", 1.0, 0.3333, 0.4496], ["N", 0.0, 0.5, 0.4354], ["N", 0.1667, 0.8333, 0.4354], ["N", 0.0, 0.0, 0.4354], ["N", 0.1667, 0.3333, 0.4354], ["N", 0.3333, 0.6667, 0.4354], ["N", 0.3333, 0.1667, 0.4354], ["N", 0.5, 0.5, 0.4354], ["N", 0.6667, 0.8333, 0.4354], ["N", 0.5, 0.0, 0.4354], ["N", 0.6667, 0.3333, 0.4354], ["N", 0.8333, 0.6667, 0.4354], ["N", 0.8333, 0.1667, 0.4354], ["Ga", 0.0, 0.5, 0.392], ["Ga", 0.1667, 0.8333, 0.392], ["Ga", 0.0, 0.0, 0.392], ["Ga", 0.1667, 0.3333, 0.392], ["Ga", 0.3333, 0.6667, 0.392], ["Ga", 0.3333, 0.1667, 0.392], ["Ga", 0.5, 0.5, 0.392], ["Ga", 0.6667, 0.8333, 0.392], ["Ga", 0.5, 0.0, 0.392], ["Ga", 0.6667, 0.3333, 0.392], ["Ga", 0.8333, 0.6667, 0.392], ["Ga", 0.8333, 0.1667, 0.392], ["N", 0.1667, 0.6667, 0.3778], ["N", 0.3333, 1.0, 0.3778], ["N", 0.1667, 0.1667, 0.3778], ["N", 0.3333, 0.5, 0.3778], ["N", 0.5, 0.8333, 0.3778], ["N", 0.5, 0.3333, 0.3778], ["N", 0.6667, 0.6667, 0.3778], ["N", 0.8333, 1.0, 0.3778], ["N", 0.6667, 0.1667, 0.3778], ["N", 0.8333, 0.5, 0.3778], ["N", 0.0, 0.8333, 0.3778], ["N", 1.0, 0.3333, 0.3778], ["H", 0.3333, 1.0, 0.3552], ["H", 0.1667, 0.1667, 0.3552], ["H", 0.3333, 0.5, 0.3552], ["H", 0.5, 0.8333, 0.3552], ["H", 0.6667, 0.6667, 0.3552], ["H", 0.6667, 0.1667, 0.3552], ["H", 0.8333, 0.5, 0.3552], ["H", 0.0, 0.8333, 0.3552], ["H", 1.0, 0.3333, 0.3552], ["Ga", 0.0059, 0.5004, 0.9997], ["Ga", 0.1749, 0.8297, 0.0002], ["Ga", 0.004, 0.002, 0.0005], ["Ga", 0.1719, 0.3312, 0.0008], ["Ga", 0.3357, 0.6624, 0.9999], ["Ga", 0.3325, 0.1602, 0.0009], ["Ga", 0.5045, 0.5035, 0.9985], ["Ga", 0.6748, 0.8435, 0.9997], ["Ga", 0.5011, 0.9989, 0.9991], ["Ga", 0.6732, 0.3427, 0.9999], ["Ga", 0.8368, 0.6712, 0.9989], ["Ga", 0.8335, 0.1721, 0.001], ["N", 0.1705, 0.6632, 0.0147], ["N", 0.3369, 0.9969, 0.015], ["N", 0.1695, 0.1661, 0.0153], ["N", 0.3382, 0.4996, 0.0144], ["N", 0.502, 0.8328, 0.0134], ["N", 0.5018, 0.3347, 0.0131], ["N", 0.671, 0.6715, 0.0133], ["N", 0.8395, 0.0071, 0.015], ["N", 0.6642, 0.1697, 0.014], ["N", 0.8416, 0.5065, 0.0139], ["N", 0.0063, 0.8338, 0.0133], ["N", 0.0054, 0.3358, 0.0142], ["Ga", 0.1671, 0.666, 0.0576], ["Ga", 0.3341, 0.9995, 0.0577], ["Ga", 0.1668, 0.1666, 0.0579], ["Ga", 0.3343, 0.5001, 0.0574], ["Ga", 0.5002, 0.8334, 0.057], ["Ga", 0.5001, 0.3338, 0.0569], ["Ga", 0.6671, 0.6673, 0.0569], ["Ga", 0.8343, 0.001, 0.0577], ["Ga", 0.6655, 0.1668, 0.0573], ["Ga", 0.8349, 0.5013, 0.0573], ["Ga", 0.0009, 0.8332, 0.057], ["Ga", 0.001, 0.3339, 0.0574], ["N", 0.0, 0.5, 0.0718], ["N", 0.1667, 0.8333, 0.0718], ["N", 0.0, 0.0, 0.0718], ["N", 0.1667, 0.3333, 0.0718], ["N", 0.3333, 0.6667, 0.0718], ["N", 0.3333, 0.1667, 0.0718], ["N", 0.5, 0.5, 0.0718], ["N", 0.6667, 0.8333, 0.0718], ["N", 0.5, 0.0, 0.0718], ["N", 0.6667, 0.3333, 0.0718], ["N", 0.8333, 0.6667, 0.0718], ["N", 0.8333, 0.1667, 0.0718], ["Ga", 0.0, 0.5, 0.1152], ["Ga", 0.1667, 0.8333, 0.1152], ["Ga", 0.0, 0.0, 0.1152], ["Ga", 0.1667, 0.3333, 0.1152], ["Ga", 0.3333, 0.6667, 0.1152], ["Ga", 0.3333, 0.1667, 0.1152], ["Ga", 0.5, 0.5, 0.1152], ["Ga", 0.6667, 0.8333, 0.1152], ["Ga", 0.5, 0.0, 0.1152], ["Ga", 0.6667, 0.3333, 0.1152], ["Ga", 0.8333, 0.6667, 0.1152], ["Ga", 0.8333, 0.1667, 0.1152], ["N", 0.1667, 0.6667, 0.1295], ["N", 0.3333, 1.0, 0.1295], ["N", 0.1667, 0.1667, 0.1295], ["N", 0.3333, 0.5, 0.1295], ["N", 0.5, 0.8333, 0.1295], ["N", 0.5, 0.3333, 0.1295], ["N", 0.6667, 0.6667, 0.1295], ["N", 0.8333, 1.0, 0.1295], ["N", 0.6667, 0.1667, 0.1295], ["N", 0.8333, 0.5, 0.1295], ["N", 0.0, 0.8333, 0.1295], ["N", 1.0, 0.3333, 0.1295], ["Ga", 0.1667, 0.6667, 0.1729], ["Ga", 0.3333, 1.0, 0.1729], ["Ga", 0.1667, 0.1667, 0.1729], ["Ga", 0.3333, 0.5, 0.1729], ["Ga", 0.5, 0.8333, 0.1729], ["Ga", 0.5, 0.3333, 0.1729], ["Ga", 0.6667, 0.6667, 0.1729], ["Ga", 0.8333, 1.0, 0.1729], ["Ga", 0.6667, 0.1667, 0.1729], ["Ga", 0.8333, 0.5, 0.1729], ["Ga", 0.0, 0.8333, 0.1729], ["Ga", 1.0, 0.3333, 0.1729], ["N", 0.0, 0.5, 0.1871], ["N", 0.1667, 0.8333, 0.1871], ["N", 0.0, 0.0, 0.1871], ["N", 0.1667, 0.3333, 0.1871], ["N", 0.3333, 0.6667, 0.1871], ["N", 0.3333, 0.1667, 0.1871], ["N", 0.5, 0.5, 0.1871], ["N", 0.6667, 0.8333, 0.1871], ["N", 0.5, 0.0, 0.1871], ["N", 0.6667, 0.3333, 0.1871], ["N", 0.8333, 0.6667, 0.1871], ["N", 0.8333, 0.1667, 0.1871], ["Ga", 0.0, 0.5, 0.2305], ["Ga", 0.1667, 0.8333, 0.2305], ["Ga", 0.0, 0.0, 0.2305], ["Ga", 0.1667, 0.3333, 0.2305], ["Ga", 0.3333, 0.6667, 0.2305], ["Ga", 0.3333, 0.1667, 0.2305], ["Ga", 0.5, 0.5, 0.2305], ["Ga", 0.6667, 0.8333, 0.2305], ["Ga", 0.5, 0.0, 0.2305], ["Ga", 0.6667, 0.3333, 0.2305], ["Ga", 0.8333, 0.6667, 0.2305], ["Ga", 0.8333, 0.1667, 0.2305], ["N", 0.1667, 0.6667, 0.2447], ["N", 0.3333, 1.0, 0.2447], ["N", 0.1667, 0.1667, 0.2447], ["N", 0.3333, 0.5, 0.2447], ["N", 0.5, 0.8333, 0.2447], ["N", 0.5, 0.3333, 0.2447], ["N", 0.6667, 0.6667, 0.2447], ["N", 0.8333, 1.0, 0.2447], ["N", 0.6667, 0.1667, 0.2447], ["N", 0.8333, 0.5, 0.2447], ["N", 0.0, 0.8333, 0.2447], ["N", 1.0, 0.3333, 0.2447], ["H", 0.3333, 1.0, 0.2673], ["H", 0.1667, 0.1667, 0.2673], ["H", 0.3333, 0.5, 0.2673], ["H", 0.5, 0.8333, 0.2673], ["H", 0.6667, 0.6667, 0.2673], ["H", 0.6667, 0.1667, 0.2673], ["H", 0.8333, 0.5, 0.2673], ["H", 0.0, 0.8333, 0.2673], ["H", 1.0, 0.3333, 0.2673], ["Y", 0.1559, 0.2397, 0.8745], ["O", 0.8425, 0.7058, 0.6629], ["O", 0.0652, 0.9814, 0.8449], ["O", 0.1669, 0.8428, 0.666], ["O", 0.7313, 0.097, 0.9029], ["Y", 0.9822, 0.6634, 0.6929], ["O", 0.4347, 0.7715, 0.7758], ["O", 0.705, 0.3814, 0.9593], ["O", 0.291, 0.9061, 0.9027], ["Zr", 0.3314, 0.0012, 0.692], ["O", 0.0158, 0.2908, 0.9063], ["O", 0.6621, 0.9754, 0.7915], ["O", 0.8017, 0.4892, 0.7153], ["O", 0.5209, 0.7948, 0.9061], ["Zr", 0.1176, 0.8863, 0.8138], ["O", 0.6434, 0.6364, 0.8859], ["O", 0.9884, 0.4705, 0.8535], ["O", 0.1961, 0.0158, 0.7216], ["O", 0.1364, 0.6992, 0.7959], ["O", 0.6548, 0.9121, 0.717], ["O", 0.9032, 0.7654, 0.7277], ["O", 0.6259, 0.8062, 0.6628], ["O", 0.6304, 0.356, 0.6616], ["Y", 0.1644, 0.4953, 0.6919], ["O", 0.98, 0.7139, 0.9037], ["O", 0.7033, 0.8762, 0.9598], ["O", 0.2298, 0.6297, 0.9027], ["O", 0.4988, 0.5717, 0.8279], ["Zr", 0.5815, 0.7565, 0.806], ["Y", 0.1653, 0.1832, 0.6954], ["Zr", 0.8702, 0.276, 0.8737], ["Zr", 0.3635, 0.8152, 0.9327], ["O", 0.199, 0.0288, 0.7791], ["Y", 0.3804, 0.309, 0.9334], ["O", 0.7542, 0.8653, 0.836], ["Zr", 0.6697, 0.9279, 0.8748], ["O", 0.0173, 0.5046, 0.9567], ["O", 0.3033, 0.1414, 0.6646], ["Y", 0.1379, 0.944, 0.9348], ["O", 0.9444, 0.8097, 0.7848], ["Y", 0.8774, 0.083, 0.8119], ["O", 0.3105, 0.2969, 0.7291], ["Y", 0.5075, 0.0159, 0.821], ["O", 0.2025, 0.1209, 0.9042], ["O", 0.5838, 0.5603, 0.7086], ["Y", 0.6439, 0.1919, 0.9335], ["O", 0.3975, 0.8911, 0.7219], ["Y", 0.4325, 0.5052, 0.7484], ["O", 0.1282, 0.641, 0.7213], ["Y", 0.4396, 0.5996, 0.8733], ["Zr", 0.937, 0.5222, 0.814], ["O", 0.3201, 0.6424, 0.9584], ["O", 0.288, 0.9176, 0.8403], ["O", 0.0202, 0.2898, 0.7158], ["O", 0.4961, 0.8113, 0.8453], ["Y", 0.1445, 0.7216, 0.873], ["Zr", 0.5729, 0.9865, 0.7524], ["Zr", 0.1674, 0.4618, 0.9319], ["Zr", 0.5112, 0.3823, 0.8231], ["O", 0.3116, 0.1296, 0.9612], ["O", 0.4775, 0.0734, 0.7743], ["Y", 0.8614, 0.7784, 0.8659], ["Zr", 0.467, 0.7965, 0.6903], ["O", 0.3016, 0.429, 0.9044], ["O", 0.5715, 0.3864, 0.7511], ["O", 0.5131, 0.2061, 0.8357], ["O", 0.5128, 0.5113, 0.9574], ["O", 0.8192, 0.1884, 0.9613], ["O", 0.1876, 0.3327, 0.9598], ["Zr", 0.837, 0.1137, 0.705], ["O", 0.9767, 0.2003, 0.851], ["O", 0.739, 0.4906, 0.8113], ["O", 0.0113, 0.5158, 0.6639], ["O", 0.818, 0.151, 0.664], ["O", 0.4792, 0.1731, 0.715], ["O", 0.3873, 0.3211, 0.789], ["O", 0.0053, 0.9999, 0.9598], ["Zr", 0.2313, 0.6703, 0.7596], ["O", 0.961, 0.0871, 0.7664], ["Zr", 0.0191, 0.9523, 0.752], ["O", 0.3685, 0.6285, 0.7184], ["Y", 0.7773, 0.5835, 0.7608], ["O", 0.3637, 0.3167, 0.856], ["O", 0.6262, 0.664, 0.7727], ["Zr", 0.608, 0.388, 0.7042], ["O", 0.825, 0.9109, 0.8982], ["O", 0.181, 0.3369, 0.6629], ["O", 0.7072, 0.0998, 0.8477], ["O", 0.4678, 0.9647, 0.6647], ["Y", 0.3593, 0.1103, 0.8733], ["Y", 0.751, 0.7723, 0.6973], ["O", 0.9251, 0.4944, 0.7676], ["Zr", 0.9581, 0.3366, 0.7595], ["O", 0.4976, 0.986, 0.9573], ["Y", 0.8818, 0.0701, 0.9355], ["O", 0.9122, 0.2992, 0.8013], ["O", 0.4958, 0.2272, 0.9085], ["O", 0.984, 0.7044, 0.8396], ["O", 0.201, 0.8167, 0.9598], ["O", 0.7586, 0.1705, 0.7411], ["O", 0.3239, 0.6588, 0.6614], ["Y", 0.6619, 0.7023, 0.9335], ["O", 0.1784, 0.4734, 0.7639], ["Zr", 0.8784, 0.5368, 0.9344], ["Zr", 0.3825, 0.1869, 0.7557], ["O", 0.8128, 0.3834, 0.9046], ["O", 0.8322, 0.6723, 0.9569], ["O", 0.9431, 0.0091, 0.7033]]}, "definitions": "The barrier for holes is the channel's valence edge less the insulator's, and that for electrons is the insulator's conduction edge less the channel's. By our own rule, the glass's valence edge passes over one filled level for every 20 anions, which in oxides usually puts it 0.2 to 0.7 eV under the highest, and with nitrogen can put it further. Its conduction edge passes over up to as many empty levels that are spread over fewer than ten atoms.", "run_times": ["r²SCAN and HSE06 on the channel's crystal (4 atoms): 11 s on 16 vCPUs (Intel Xeon).", "melt, quench and vibrations of the glass with PET-MAD, 6 runs (99 atoms): 1,968 to 2,516 s each on 4 vCPUs (AMD EPYC).", "r²SCAN relaxation of the glass in the DFT code, 6 runs (99 atoms): 97 to 996 s each on 16 vCPUs (AMD EPYC, Intel Xeon).", "levels of the glass in the DFT code, once with HSE06 and twice with dielectric-dependent PBE0, 6 runs (99 atoms): 216 to 471 s each on 16 vCPUs (AMD EPYC, Intel Xeon).", "melt and quench of the insulator on the channel with PET-MAD, 10 runs (276 atoms): 703 to 1,451 s each on 16 vCPUs (AMD EPYC, Intel Xeon).", "r²SCAN relaxation of the stack in the DFT code, 10 runs (366 atoms): 342 to 934 s each on 16 vCPUs (AMD EPYC, Intel Xeon)."]}